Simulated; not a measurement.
{"formula": "Hg3Tl6Se2S", "space_group": "C2/m", "property": "electric field gradients and quadrupole couplings", "method": {"name": "r²SCAN+rVV10", "program": "dft", "known_error": "These runs use's own PAW data, which differ from the ground state's."}, "notes": ["The gradients are for atoms at rest. Vzz is the tensor's principal value of largest size. A coupling is the size of eQVzz/h, for the isotope's tabulated quadrupole moment Q (Stone, IAEA, INDC(NDS)-0833, 2021). A site's number counts its element's sites in the structure's order.", "Spin–orbit coupling is left out, which can move the gradients at and beside Hg and Tl. In our tests it moved some heavy elements' by next to nothing, and Bi's in Bi₂Se₃ by over half."], "caution": "The crystal's structure or ground state is in some doubt; see the notes after the results.", "values": {"sites": {"Hg1": {"Vzz_1e21_V_per_m2": 7.26, "asymmetry": 0.05, "Vzz_axis": "at 64° to its shortest bond (to Tl)", "isotope": "201Hg", "quadrupole_coupling_size_MHz": 68.0, "highest_NQR_line_MHz": 34.0}, "Hg2": {"Vzz_1e21_V_per_m2": 6.73, "asymmetry": 0.12, "Vzz_axis": "at 63° to its shortest bond (to Tl)", "isotope": "201Hg", "quadrupole_coupling_size_MHz": 63.0, "highest_NQR_line_MHz": 31.6}, "Tl1": {"Vzz_1e21_V_per_m2": 2.92, "asymmetry": 0.17}, "Tl2": {"Vzz_1e21_V_per_m2": 3.11, "asymmetry": 0.18}, "Se": {"Vzz_1e21_V_per_m2": -12.7, "asymmetry": 0.07}, "S": {"Vzz_1e21_V_per_m2": -5.82, "asymmetry": 0.12, "isotope": "33S", "quadrupole_coupling_size_MHz": 9.77, "highest_NQR_line_MHz": 4.9}}}, "structure": {"cell": {"a": 7.995, "b": 13.829, "c": 6.989, "beta": 112.36}, "sites": [["Hg", "2a", 0, 0, 0], ["Hg", "4g", 0, 0.3259, 0], ["Tl", "4i", 0.254, 0, 0.7316], ["Tl", "8j", 0.2357, 0.3383, 0.7229], ["Se", "4h", 0, 0.1648, 0.5], ["S", "2d", 0, 0.5, 0.5]], "relaxed_in": "r²SCAN+rVV10", "starting_structure": "a calculated one from the Alexandria database"}, "ground_state": {"method": "r²SCAN+rVV10", "program": "dft", "energy_above_hull_meV_per_atom": 48, "magnetic_order": "none"}, "notes_on_the_results": {"notes": ["At Tl1, Tl2, Se and S, a coarser mesh of k-points may change the gradient by up to a quarter, or by 0.04 × 10²¹ V/m² where it is small.", "We haven't compared a gradient at Hg1, Hg2, Tl1 and Tl2 with measurement, so the known error doesn't cover it.", "The remaining notes are on the crystal's structure and ground state.", "The crystal's relaxation moved far from the starting structure."]}, "run_times": {"this_property": ["r²SCAN+rVV10 single point with electric field gradients (12 atoms, 576 k-points): 23 s on 16 vCPUs (Intel Xeon).", "r²SCAN+rVV10 single point with electric field gradients on a coarser k-mesh as a check (12 atoms, 270 k-points): 52 s on 4 vCPUs (Intel Xeon).", "Together these used 9.6 vCPU-minutes."]}}